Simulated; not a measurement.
{"formula": "BiTeBr", "space_group": "P6_3mc", "property": "refractive index and optical absorption", "method": {"name": "r²SCAN with spin–orbit coupling, by independent particles, with the shift that would give HSE06's gap without the coupling, and without excitons, local fields or phonons", "program": "dft", "known_error": "In our tests it missed 15 measured gaps of compounds of Tl, Pb or Bi by 0.4 eV on average, mostly too low, and eight refractive indices were 4% too high."}, "notes": ["Each transition is smeared by 0.1 eV, which limits how well an onset is placed.", "Local fields would lower the index and the absorption most for light polarised perpendicular to its layers. In our tests on four layered semiconductors, that index less the one within the layers was 0.2 to 0.6 too high, so a large birefringence may be half the real one, and a small one many times too small or of the wrong sign.", "The remaining notes are on the crystal's structure and ground state.", "The ground state's two gaps alone don't show whether spin–orbit coupling has inverted the bands.", "Without spin–orbit coupling, the gap in r²SCAN+rVV10 of a compound of Pb, Bi or Po can be far wider than the real one, as it is in PbTe and Bi₂Te₃.", "With spin–orbit coupling a gap in r²SCAN+rVV10 is usually too narrow, unless the bands are inverted, so it needn't be nearer the real one than the gap without."], "caution": "Some of these results are doubtful; see the notes after them.", "values": {"refractive_index_at_long_wavelengths": 3.44, "electronic_permittivity": 11.8, "refractive_index_at_589_nm": 3.66, "refractive_index_at_589_nm_by_polarisation": {"across c": 3.76, "along c": 3.52}, "birefringence_at_long_wavelengths": 0.59, "birefringence_at_589_nm": 0.247, "abbe_number": null, "onset_of_direct_absorption_at_1_per_μm_eV": 0.8, "onset_above_band_gap_eV": 0.06, "onset_of_direct_absorption_at_10_per_μm_eV": 1.53, "direct_absorption_at_589_nm_per_μm": 20, "efficiency_of_an_ideal_solar_cell_0.5_μm_thick_by_direct_absorption_percent": 22.6}, "structure": {"cell": {"a": 4.281, "c": 13.273}, "sites": [["Bi", "2b", "1/3", "2/3", 0], ["Te", "2b", "1/3", "2/3", 0.3691], ["Br", "2a", 0, 0, 0.141]], "relaxed_in": "r²SCAN+rVV10", "starting_structure": "a calculated one from the Alexandria database"}, "ground_state": {"method": "r²SCAN+rVV10", "program": "dft", "energy_above_hull_meV_per_atom": 0, "magnetic_order": "none"}, "notes_on_the_results": {"notes": ["Every transition is moved up by 0.24 eV, which without the coupling would make the least direct gap 1.71 eV, as in HSE06. The coupling narrows r²SCAN's least direct gap by 0.96 eV, to 0.51 eV, which the shift makes 0.75 eV. It narrows r²SCAN's band gap by 0.96 eV, and the same change turns the 1.69 eV in HSE06 into 0.73 eV.", "Some polarisation reaches 1 per μm at 0.77 eV, and at 1.34 eV all of them do, a spread of 0.57 eV. By axis, it is first reached at 0.77 eV across c and 1.34 eV along c.", "Up to 8 eV, the mean ε₂, smoothed by 0.1 eV, has peaks of 15 at 3.0 eV and 11 at 4.9 eV.", "Light of 589 nm lies above the direct gap, so the index there is the real part of a complex one, which we haven't tested and which can change fast with the wavelength. The mean index rises by 0.1783 from 656 to 486 nm, for an Abbe number of 14.9, which doesn't count, since the crystal absorbs at or near those wavelengths.", "Sunlight (AM1.5G) offers 58.9 mA/cm² above the band gap of 0.73 eV, of which a film 500 nm thick on a mirror, with no reflection at its front, absorbs 54.5. With only the radiative loss of a perfect absorber with that gap, a film's efficiency would be 22.6%.", "Without the coupling, by the same functional and shift, absorption would reach 1 per μm at 1.96 eV, which is 0.27 eV above its band gap of 1.69 eV; the spread between polarisations would be 0.33 eV; at 589 nm the absorption would be 1.4 per μm and the index 3.75; a film's efficiency would be 21.6%.", "HSE06's own gap with the coupling is 0.61 eV, where this spectrum takes 0.73."]}, "run_times": {"this_property": ["r²SCAN single point, 2 runs (6 atoms): 9 s (54 k-points) and 10 s (243 k-points) on 4 vCPUs (Intel Xeon).", "r²SCAN single point with band energies, 4 runs (6 atoms, 54 k-points): from 7 s (bands at 3 k-points) to 15 s (bands at 48 k-points) on 4 vCPUs (Intel Xeon), summing to 46 s.", "HSE06 single point with band energies (6 atoms, 98 k-points, bands at 2 k-points): 35 s on 16 vCPUs (Intel Xeon).", "r²SCAN+SOC single point with band energies (6 atoms, 54 k-points, with a search for the band edges over many further k-points): 7 s on 16 vCPUs (Intel Xeon).", "r²SCAN+SOC single point with independent-particle optics (6 atoms, 243 k-points, 15,552-point k-mesh for the optics, 150 bands): 13 min on 16 vCPUs (Intel Xeon).", "r²SCAN single point with independent-particle optics (6 atoms, 243 k-points, 15,552-point k-mesh for the optics, 75 bands): 1.9 min on 16 vCPUs (Intel Xeon).", "r²SCAN single point with independent-particle optics (6 atoms, 147 k-points, 75 bands, k·p interpolation between the k-points): 48 s on 4 vCPUs (Intel Xeon).", "Together these used 4.2 vCPU-hours."]}}